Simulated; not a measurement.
{"formula": "HfSiO4", "space_group": "I4_1/amd", "property": "a dopant's or impurity's charge states, levels and formation energy", "of": {"defect": "Ba on Hf's site"}, "series": ["Guests on Hf's site in HfSiO4 (I4_1/amd)", "Ba on Hf's site in different crystals"], "results": {"r²SCAN": {"method": {"name": "r²SCAN supercell at one k-point, searched from several starting structures in PBEsol, corrected for its size, and set against HSE06's band edges", "program": "VASP 6.6.1 for the supercells and the alignment of the band edges, and our DFT code for the host's permittivities, gap in HSE06 and competing phases, with our own scripts for the search, the relaxations and the size correction", "known_error": "As it's run here, against 16 measured levels of s and p elements on a site (12 in Si or Ge), this method was 0.09 eV off on average, or 7% of the gap (34% at worst), where guessing mid-gap is 31% off. That passed our mark. It gave no value for 2 more. The tests of the method as it's run here weren't blind: the calculation, and our rules for which values count, were refined after results on those cases had been seen, though nothing was fitted to them. Formation energies were checked only for 8 interstitial 3d metals in Si, and were 0.43 eV (16%) from measured ones on average, and mostly too low.", "formation_energies": "They are VASP's, and aren't shifted to our DFT code's, since no repeat in that code gave one. Only one of the host's elements is set by our DFT code's formation energy of the host. VASP's PAW files here are lighter, and on 247 binary compounds such files' formation energies differed from our DFT code's by 2% on average, but by up to 0.6 eV an ion in oxides."}, "values": {"stable_charges": null, "transition_levels": null, "formation_energy_with_fermi_level_at_valence_band_top_eV": null, "formation_energy_with_fermi_level_in_mid_gap_eV": null}}, "HSE06": {"method": {"name": "HSE06 supercell at one k-point, with the atoms relaxed from where r²SCAN left them after a search in PBEsol, and corrected for its size", "program": "Our DFT code, after the semilocal runs in VASP 6.6.1, with our own scripts for the search, the relaxations and the size correction", "known_error": "As it's run here, against 18 measured levels of s and p elements on a site (13 in Si or Ge), this method was 0.08 eV off on average, or 9% of the gap (36% at worst), and mostly too high, where guessing mid-gap is 32% off. That passed our mark. The tests of the method as it's run here weren't blind: the calculation, and our rules for which values count, were refined after results on those cases had been seen, though nothing was fitted to them."}, "values": {"stable_charges": null, "transition_levels": null}}, "DD-RSH-CAM": {"method": {"name": "DD-RSH-CAM supercell at one k-point, with the atoms relaxed from where r²SCAN left them after a search in PBEsol, and corrected for its size", "program": "Our DFT code, after the semilocal runs in VASP 6.6.1, with our own scripts for the search, the relaxations and the size correction", "known_error": "As it's run here, against 16 measured levels of s and p elements on a site (13 in Si or Ge), this method was 0.10 eV off on average, or 10% of the gap (42% at worst), and mostly too high, where guessing mid-gap is 31% off. That passed our mark. It gave no value for 2 more. The tests of the method as it's run here weren't blind: the calculation, and our rules for which values count, were refined after results on those cases had been seen, though nothing was fitted to them."}, "values": {"stable_charges": null, "transition_levels": null}}}, "explaining_quantities": {"about": "These are for the first supercell, and the charges that came out stable, except those whose energy is only an estimate. Each functional relaxes from the last one's structure, and stops once it's predicted to gain under 8 meV more (16 in r²SCAN, after its first step), so distances may be a few hundredths of an Å off its own minimum, or still the last one's. One k-point can split bonds that should be equal, by as much as 6% for a soft centre in a narrow gap, and so a splitting of that size doesn't show a real distortion. A guest's move off its site may be false too. Orbitals are Kohn–Sham ones at the supercell's one k-point, which misses the band edges, and count from that functional's own valence-band top with no correction for the cell's charge, so they aren't transition levels. The nearest atoms needn't all be bonded.", "host_band_edges_on_r²SCAN's_structure_with_the_mean_potentials_aligned": {"r²SCAN": {"valence_band_top_eV": 0.0, "conduction_band_bottom_eV": 5.95}, "HSE06": {"valence_band_top_eV": -0.82, "conduction_band_bottom_eV": 6.43}}, "r²SCAN": {"moments_and_shares": "within VASP's atomic spheres", "nearest_atoms_of_the_replaced_atom_Å": {"O": [2.11, 2.11, 2.11, 2.11, 2.26, 2.26, 2.26, 2.26]}, "by_charge": {"-1": {"is_settled": false, "nearest_atoms_Å": {"O": [2.34, 2.35, 2.37, 2.38, 2.55, 2.55, 2.55, 2.56]}, "guest_off_its_site_Å": 0.04, "largest_move_of_a_host_atom_Å": 0.31, "percent_of_the_trapped_carrier_on_the_guest": 12}, "-2": {"is_settled": false, "nearest_atoms_Å": {"O": [2.38, 2.38, 2.39, 2.39, 2.56, 2.57, 2.57, 2.57]}, "guest_off_its_site_Å": 0.01, "largest_move_of_a_host_atom_Å": 0.31, "the_cell's_moment_μB": 0, "highest_filled_orbital": {"eV": 0.45}, "lowest_empty_orbital": {"eV": 5.91, "percent_on_the_guest": 0}}}}, "HSE06": {"moments_and_shares": "Hirshfeld's and Voronoi's, in our DFT code", "nearest_atoms_of_the_replaced_atom_Å": {"O": [2.12, 2.12, 2.12, 2.12, 2.26, 2.26, 2.26, 2.26]}, "by_charge": {"+2": {"is_settled": false, "nearest_atoms_Å": {"O": [2.39, 2.42, 2.44, 2.46, 2.49, 2.54, 2.61, 2.63]}, "guest_off_its_site_Å": 0.45, "largest_move_of_a_host_atom_Å": 0.95, "the_cell's_moment_μB": 0, "highest_filled_orbital": {"eV": 0.03, "percent_on_the_guest": 0}, "lowest_empty_orbital": {"eV": 1.57, "percent_on_the_guest": 6}}, "0": {"is_settled": false, "nearest_atoms_Å": {"O": [2.32, 2.33, 2.33, 2.33, 2.52, 2.52, 2.52, 2.53]}, "guest_off_its_site_Å": 0.01, "largest_move_of_a_host_atom_Å": 0.26, "the_cell's_moment_μB": 2, "moment_on_the_guest_μB": 0.21, "highest_filled_orbital": {"eV": -0.01, "percent_on_the_guest": 0}, "lowest_empty_orbital": {"eV": 1.25, "percent_on_the_guest": 11}}, "-1": {"is_settled": false, "nearest_atoms_Å": {"O": [2.33, 2.34, 2.36, 2.38, 2.53, 2.54, 2.54, 2.55]}, "guest_off_its_site_Å": 0.02, "largest_move_of_a_host_atom_Å": 0.3, "the_cell's_moment_μB": 1, "moment_on_the_guest_μB": 0.11, "highest_filled_orbital": {"eV": 0.54, "percent_on_the_guest": 9}, "lowest_empty_orbital": {"eV": 1.27, "percent_on_the_guest": 12}}, "-2": {"is_settled": false, "nearest_atoms_Å": {"O": [2.37, 2.37, 2.38, 2.38, 2.56, 2.56, 2.56, 2.56]}, "guest_off_its_site_Å": 0.0, "largest_move_of_a_host_atom_Å": 0.31, "the_cell's_moment_μB": 0, "highest_filled_orbital": {"eV": 0.56}, "lowest_empty_orbital": {"eV": 7.19, "percent_on_the_guest": 0}}}}, "DD-RSH-CAM": {"moments_and_shares": "Hirshfeld's and Voronoi's, in our DFT code", "nearest_atoms_of_the_replaced_atom_Å": {"O": [2.13, 2.13, 2.13, 2.13, 2.26, 2.26, 2.26, 2.26]}, "by_charge": {"+2": {"is_settled": false, "nearest_atoms_Å": {"O": [2.43, 2.43, 2.44, 2.46, 2.48, 2.56, 2.61, 2.61]}, "guest_off_its_site_Å": 0.42, "largest_move_of_a_host_atom_Å": 0.97, "the_cell's_moment_μB": 0, "highest_filled_orbital": {"eV": 0.02, "percent_on_the_guest": 0}, "lowest_empty_orbital": {"eV": 3.9, "percent_on_the_guest": 6}}, "0": {"is_settled": false, "nearest_atoms_Å": {"O": [2.37, 2.38, 2.42, 2.42, 2.53, 2.53, 2.54, 2.54]}, "guest_off_its_site_Å": 0.07, "largest_move_of_a_host_atom_Å": 0.36, "the_cell's_moment_μB": 2, "moment_on_the_guest_μB": 0.11, "highest_filled_orbital": {"eV": 0.08, "percent_on_the_guest": 5}, "lowest_empty_orbital": {"eV": 3.81, "percent_on_the_guest": 6}}, "-1": {"is_settled": false, "nearest_atoms_Å": {"O": [2.38, 2.38, 2.39, 2.42, 2.54, 2.55, 2.55, 2.56]}, "guest_off_its_site_Å": 0.06, "largest_move_of_a_host_atom_Å": 0.38, "the_cell's_moment_μB": 1, "moment_on_the_guest_μB": 0.06, "highest_filled_orbital": {"eV": 0.56, "percent_on_the_guest": 9}, "lowest_empty_orbital": {"eV": 3.82, "percent_on_the_guest": 6}}, "-2": {"is_settled": false, "nearest_atoms_Å": {"O": [2.38, 2.38, 2.39, 2.39, 2.56, 2.56, 2.57, 2.57]}, "guest_off_its_site_Å": 0.01, "largest_move_of_a_host_atom_Å": 0.31, "the_cell's_moment_μB": 0, "highest_filled_orbital": {"eV": 0.57}, "lowest_empty_orbital": {"eV": 8.81, "percent_on_the_guest": 0}}}}}, "structure": {"host": {"relaxed_in": "r²SCAN", "relaxed_by": "our DFT code", "origin_choice": 2, "cell": {"a": 6.581, "c": 5.971}, "sites": [["Hf", "4a", 0, 0.75, 0.125], ["Si", "4b", 0, 0.25, 0.375], ["O", "16h", 0, 0.0654, 0.1948]], "starting_structure": "a measured one from the Crystallography Open Database"}, "defect_in_r²SCAN": {"supercell_vectors_Å": [[6.581, -6.581, 5.971], [6.581, 6.581, 5.971], [-6.581, -6.581, 5.971]], "the_16_nearest_atoms_from_the_guest_by_charge_Å": {"-1, not settled": [["O", 0.0, -2.32, 0.32], ["O", 0.0, 2.32, 0.32], ["O", 2.34, 0.04, -0.37], ["O", -2.35, 0.04, -0.37], ["O", 1.33, 0.02, 2.17], ["O", -1.34, 0.02, 2.17], ["O", 0.0, -1.3, -2.19], ["O", 0.0, 1.35, -2.17], ["Si", -0.01, 0.03, 3.06], ["Si", 0.0, 0.03, -3.09], ["Hf", 3.28, 0.04, 1.49], ["Hf", -3.3, 0.04, 1.49], ["Hf", 0.0, -3.28, -1.61], ["Hf", 0.0, 3.32, -1.56], ["Si", 0.0, -3.37, 1.55], ["Si", 0.0, 3.41, 1.51]], "-2, not settled": [["O", 0.0, 2.36, 0.34], ["O", 2.36, -0.01, -0.35], ["O", 0.0, -2.36, 0.34], ["O", -2.37, -0.01, -0.35], ["O", 1.33, 0.0, 2.19], ["O", -1.34, -0.01, 2.19], ["O", 0.0, 1.33, -2.2], ["O", 0.0, -1.34, -2.2], ["Si", 0.0, -0.01, 3.07], ["Si", 0.0, -0.01, -3.08], ["Hf", 3.28, -0.01, 1.51], ["Hf", 0.0, 3.28, -1.51], ["Hf", -3.29, -0.01, 1.51], ["Hf", 0.0, -3.29, -1.51], ["Si", 0.0, 3.42, 1.52], ["Si", 3.42, -0.01, -1.53]]}}}, "notes": {"on all the methods": ["Charges from +2 to −2 were calculated, in a supercell of 96 atoms whose images lie 11.1 Å apart. There, at one mean-value k-point, away from Γ, VASP relaxed 24 defect structures with PBEsol, and then, with r²SCAN, the best at each charge that the defect held. A relaxation stops, often at its first step in the second functional, once it is predicted to gain under 4 meV more in the first or 8 meV in the second (16 after its first step), and that gain is counted. One that runs out of steps may have up to 50 meV left. The size correction (after Kumagai and Oba) uses a static permittivity of 11.6.", "At a charge of +2 and 0 at least one starting structure didn't settle, or moved atoms too far out for this cell, and is left out.", "Only the nearest neighbours are listed, so longer bonds may be left out.", "Every value leaves out spin–orbit coupling, which in r²SCAN hardly changes the host's gap.", "The host was relaxed with its symmetry kept. On a coarser k-mesh that both codes took, VASP's gap with the supercell's PAW files differs from our DFT code's in HSE06 by −0.108 eV (−1.5%), and in DD-RSH-CAM by −0.195 eV (−2.2%). The conduction-band bottom is set by our DFT code's gap, so depths below it from VASP's cells would change by as much against VASP's own.", "DD-RSH-CAM's share of exact exchange comes from the electronic permittivity in r²SCAN, and wasn't made self-consistent. Fitted to the screening in the random-phase approximation on r²SCAN's bands, its inverse range is 1.49 Å⁻¹.", "The search can miss a lower structure. In the quickest 59 settled defects of a random sample, twelve further random starting structures at each charge that they held lowered the least energy at some Fermi level by over 0.1 eV in 8, in r²SCAN's first supercell, and by up to 1.3 eV (26% of that gap). This record's search had no such random structures.", "To scale any error here, 0.1 eV is 1.4% of this crystal's gap in HSE06. The tests and other runs of ours that the methods' notes cite mostly used earlier builds of the programs."], "on r²SCAN": ["The band edges are HSE06's, by our DFT code, 7.2 eV apart, with the top placed by VASP. Aligned by the mean electrostatic potential, HSE06's valence-band top lies 0.82 eV below r²SCAN's, and its conduction-band bottom 0.48 eV above r²SCAN's, whose gap is 5.95 eV with the supercell's settings. Unless it is said below, a deep level stays put while those edges move, so its depth changes by that edge's shift.", "The defect's levels aren't settled, since at a charge of 0 a run didn't finish or didn't settle.", "The study goes on without counting those runs of the defect, so none of the numbers below is settled. As the Fermi level rises through the gap, the defect's charge goes from 0 to −1, then −2. (0/−1) isn't settled: at a charge of 0, a state that holds its hole may be missing. (−1/−2) lies 1.68 eV above the valence-band top and 5.57 eV below the conduction-band bottom: its hole traps itself on a single O (one with 1 Ba, 1 Hf and 1 Si neighbours). That comes from the closed shell's own orbital, counted from the band edge, which avoids the self-interaction that spreads such a carrier. This level moves with that edge, so HSE06's shift is no part of its depth. In our tests a carrier that spreads this far over its neighbours came out 0.2 to 0.3 eV too deep in a cell of the usual size. It isn't known whether the defect can turn positive.", "At a charge of −2, it has 8 O at 2.38 to 2.57 Å, where Hf had 8 O at 2.12 to 2.26 Å. At a charge of −1 the defect has the trapped hole. 36% of its orbital is on one O, with 28% in all on two more O and 12% on one Ba, up to 4.6 Å away. The first O's bond to Si, of 1.58 Å, lengthens by 0.04 Å, its bond to Hf, of 2.07 Å, lengthens by 0.09 Å, and its bond to Ba, of 2.39 Å, shortens by 0.05 Å.", "Formation energy, not settled: 3.39 eV with the Fermi level in mid-gap (8.75 eV or less at the valence-band top and −3.86 eV at the conduction-band bottom), under the conditions of growth that favour the defect most, with chemical potentials, counted from the elements at 0 K, of −5.95 eV for Ba and −9.21 eV for Hf, in equilibrium with O₂ gas at 1000 K and 1 bar, solid BaHfSi₃O₉ from the Materials Project and solid HfO₂ from the Materials Project. Where the energy is below zero, the defect would form until it had moved the Fermi level.", "At a charge of −1 the defect can capture an electron from the conduction-band bottom, which frees 5.57 eV. Its luminescence isn't settled, since its levels aren't, so these numbers are only for information. The atoms then move, by 1.7 amu^½ Å in mass-weighted distance, and give 0.83 eV to phonons, so the emission peaks at 4.74 eV. Of that relaxation, 0.36 eV is the correction for the cell's size, mostly for the ions' polarisation beyond it. The motion and its forces are only those within the cell. By the forces that set off that motion, the phonons' mean energy is 82 meV, and so the Huang–Rhys factor is 10. That makes the band 0.62 eV wide at half its height in the cold, and 0.64 eV at 300 K. The two states' parabolas cross 6.7 eV up, which is the classical barrier to capture without light. Any error in HSE06's gap passes into these energies.", "These further numbers aren't settled. A state at a charge of 0 isn't counted, since this method can't put a further, loosely held hole on the same footing as the trapped first one. If it is counted, then by r²SCAN's own states, at +2, +1, 0, −1 and −2, without the trapped one, (0/−2) lies 1.52 eV above the valence-band top, and the metastable (0/−1) lies 2.22 eV above the valence-band top. A carrier in a wide orbital is counted from its band edge there, and moves with it from r²SCAN to HSE06. The energy of so spread a hole depends on the cell. At its one k-point, the perfect crystal's highest filled level lies 0.02 eV below the valence-band top.", "The chemical potentials rest on energies at 0 K in r²SCAN, by our DFT code, of the elements, the host and any competing phases, each relaxed within its symmetry and searched for lower magnetic states in small cells. Those phases were picked from lists of known and predicted crystals by earlier calculations and learned potentials' estimates, so one may have been missed. Unmeasured cells that seem to be only the host with a little of the guest weren't counted."], "on HSE06": ["The defect's levels aren't settled, since at a charge of 0 a run didn't finish or didn't settle. The study goes on without counting those runs of the defect, so none of the numbers below is settled.", "Our DFT code then relaxed the perfect cell and six of the defect's structures in HSE06, on the same lattice. The perfect cell's atoms moved by up to 0.01 Å, which gained 0.07 eV, and the defect's structures were given the same moves beforehand. The valence-band top and the gap of 7.24 eV are HSE06's by our DFT code for the crystal's own cell, whose atoms were relaxed likewise, but on a k-mesh and with its symmetry kept. That hardly changed the gap.", "At each structure's end our DFT code searched for a lower electronic state, with the net spin free. The atoms were held in that search, so it can miss a state that is lower only once they have moved. At a charge of +2 the state that counts is that search's, with opposed moments and no net spin, and lies 0.87 eV below the state with no net spin from which the search began, which is part of its gain on relaxing.", "As the Fermi level rises through the gap, the defect's charge goes from +2 to 0, then −1, then −2. (+2/0) lies 0.43 eV above the valence-band top and 6.81 eV below the conduction-band bottom. It takes more than one electron at once (negative U), and there the charge +1 lies 0.18 eV higher. (0/−1) lies 1.01 eV above the valence-band top and 6.24 eV below the conduction-band bottom. (−1/−2) lies 1.28 eV above the valence-band top and 5.96 eV below the conduction-band bottom.", "Counting from the valence-band top, the study from r²SCAN's energies, in the same gap, has (0/−1) not settled; (−1/−2) at 1.68 eV. That study's energy at a charge of −1 isn't plain r²SCAN's, whose self-interaction tends to spread a carrier. The trapped hole's energy is taken from its orbital, as calculated in the same structure without that carrier.", "At a charge of −2, it has 8 O at 2.37 to 2.56 Å, where Hf had 8 O at 2.12 to 2.26 Å. At a charge of −1, with one unpaired electron and 60% of the atoms' spin on two O and one Ba, it has 8 O at 2.33 to 2.55 Å, where Hf had 8 O at 2.12 to 2.26 Å. At a charge of 0, with two unpaired electrons and 59% of the atoms' spin on four O and one Ba, it has 8 O at 2.32 to 2.53 Å, where Hf had 8 O at 2.12 to 2.26 Å. At a charge of +2, it has 8 O at 2.39 to 2.63 Å, where Hf had 8 O at 2.12 to 2.26 Å, and lies 0.5 Å off the site, and 4 O atoms have moved 0.7 to 1.0 Å off their sites, and two O have formed a bond of 1.44 Å.", "The defect's own relaxation in HSE06 gained 0.99 eV at +2, 0.22 eV at +1, 0.05 eV at 0, 0.14 eV at −1 and 0.03 eV at −2. With self-interaction taken out, the study in r²SCAN traps a hole 1.68 eV from the valence-band top, at a charge of −1. Methods can differ by half an eV or more on such a carrier, even on one structure.", "At a charge of −1 the defect can capture an electron from the conduction-band bottom, which frees 5.96 eV. Its luminescence isn't settled, since its levels aren't, so these numbers are only for information. The atoms then move, by 1.2 amu^½ Å in mass-weighted distance, and give 0.71 eV to phonons, so the emission peaks at 5.25 eV. Of that relaxation, 0.35 eV is the correction for the cell's size, mostly for the ions' polarisation beyond it. The motion and its forces are only those within the cell. By the forces that set off that motion, the phonons' mean energy is 87 meV, and so the Huang–Rhys factor is 8.2. That makes the band 0.58 eV wide at half its height in the cold, and 0.60 eV at 300 K. The two states' parabolas cross 9.7 eV up, which is the classical barrier to capture without light. Any error in HSE06's gap passes into these energies.", "This Ba has no valence electron left to give once the defect's charge is −2, so at +2 the further holes are on the host's atoms."], "on DD-RSH-CAM": ["The defect's levels aren't settled, since at a charge of 0 a run didn't finish or didn't settle. The study goes on without counting those runs of the defect, so none of the numbers below is settled.", "Our DFT code then relaxed the perfect cell and six of the defect's structures in DD-RSH-CAM, on the same lattice. The perfect cell's atoms moved by up to 0.01 Å, which gained 0.30 eV, and the defect's structures were given the same moves beforehand. The valence-band top and the gap of 8.89 eV are DD-RSH-CAM's by our DFT code for the crystal's own cell, whose atoms were relaxed likewise, but on a k-mesh and with its symmetry kept. That narrowed the gap by 0.03 eV. DD-RSH-CAM's share of exact exchange falls from 100% at short range to 27% at long range, which is the inverse of the crystal's electronic permittivity, and is half way between at 0.3 Å. Where a band edge is made of d levels whose shell isn't full, DD-RSH-CAM's gap can be far too wide: by 1 to 3 eV in the monoxides from MnO to NiO (Liu et al., 2020, J. Phys.: Condens. Matter 32, 015502). In our tests it is 0.7 eV too wide in TiO₂, whose shell is empty, and in LiCoO₂, whose cobalt has no moment, it is 6.5 eV where HSE06 gives 4.2.", "At each structure's end our DFT code searched for a lower electronic state, with the net spin free. The atoms were held in that search, so it can miss a state that is lower only once they have moved. At a charge of +2 the state that counts is that search's, with opposed moments and no net spin, and lies 2.01 eV below the state with no net spin from which the search began, which is part of its gain on relaxing.", "As the Fermi level rises through the gap, the defect's charge goes from +2 to 0, then −1, then −2. (+2/0) lies 1.53 eV above the valence-band top and 7.37 eV below the conduction-band bottom. It takes more than one electron at once (negative U), and there the charge +1 lies 0.13 eV higher. (0/−1) lies 1.97 eV above the valence-band top and 6.92 eV below the conduction-band bottom. (−1/−2) lies 2.23 eV above the valence-band top and 6.66 eV below the conduction-band bottom.", "Counting from the valence-band top, the study from r²SCAN's energies, in HSE06's gap of 7.2 eV, has (0/−1) not settled; (−1/−2) at 1.68 eV. That puts (−1/−2) 5.57 eV below HSE06's conduction-band bottom. That study's energy at a charge of −1 isn't plain r²SCAN's, whose self-interaction tends to spread a carrier. The trapped hole's energy is taken from its orbital, as calculated in the same structure without that carrier.", "At a charge of −2, it has 8 O at 2.38 to 2.57 Å, where Hf had 8 O at 2.13 to 2.26 Å. At a charge of −1, with one unpaired electron and 85% of the atoms' spin on two O, it has 8 O at 2.38 to 2.56 Å, where Hf had 8 O at 2.13 to 2.26 Å. At a charge of 0, with two unpaired electrons and 85% of the atoms' spin on four O, it has 8 O at 2.37 to 2.54 Å, where Hf had 8 O at 2.13 to 2.26 Å. At a charge of +2, it has 8 O at 2.43 to 2.61 Å, where Hf had 8 O at 2.13 to 2.26 Å, and lies 0.4 Å off the site, and 3 O atoms have moved 0.8 to 1.0 Å off their sites, and two O have formed a bond of 1.42 Å.", "The defect's own relaxation in DD-RSH-CAM gained 2.29 eV at +2, 0.58 eV at +1, 0.61 eV at 0, 0.17 eV at −1 and 0.02 eV at −2. With self-interaction taken out, the study in r²SCAN traps a hole 1.68 eV from the valence-band top, at a charge of −1. Methods can differ by half an eV or more on such a carrier, even on one structure.", "At a charge of −1 the defect can capture an electron from the conduction-band bottom, which frees 6.66 eV. Its luminescence isn't settled, since its levels aren't, so these numbers are only for information. The atoms then move, by 2.6 amu^½ Å in mass-weighted distance, and give 1.42 eV to phonons, so the emission peaks at 5.24 eV. Of that relaxation, 0.34 eV is the correction for the cell's size, mostly for the ions' polarisation beyond it. The motion and its forces are only those within the cell. By the forces that set off that motion, the phonons' mean energy is 86 meV, and so the Huang–Rhys factor is 17. That makes the band 0.82 eV wide at half its height in the cold, and 0.85 eV at 300 K. The two states' parabolas cross 4.8 eV up, which is the classical barrier to capture without light. Any error in DD-RSH-CAM's gap passes into these energies.", "This Ba has no valence electron left to give once the defect's charge is −2, so at +2 the further holes are on the host's atoms."]}, "run_times": ["HSE06 single point, with a search for lower states, in our DFT code, 2 runs (96 atoms): 197 to 658 s each on 8 vCPUs (AMD EPYC).", "HSE06 relaxation, with a search for lower states, in our DFT code, 8 runs (96 atoms): 410 to 4,208 s each on 8 vCPUs (AMD EPYC, Intel Xeon).", "HSE06 band edges of the host in our DFT code (12 atoms): 18 s on 16 vCPUs (AMD EPYC).", "HSE06 relaxation of the host's own cell in our DFT code (12 atoms): 39 s on 8 vCPUs (AMD EPYC).", "HSE06 band edges of the host in our DFT code (12 atoms): 88 s on 8 vCPUs (Intel Xeon).", "DD-RSH-CAM single point, with a search for lower states, in our DFT code, 2 runs (96 atoms): 511 to 839 s each on 8 vCPUs (AMD EPYC).", "DD-RSH-CAM relaxation, with a search for lower states, in our DFT code, 8 runs (96 atoms): 620 to 7,239 s each on 8 vCPUs (AMD EPYC).", "DD-RSH-CAM band edges of the host in our DFT code (12 atoms): 33 s on 16 vCPUs (AMD EPYC).", "DD-RSH-CAM relaxation of the host's own cell in our DFT code (12 atoms): 637 s on 8 vCPUs (Intel Xeon).", "DD-RSH-CAM band edges of the host in our DFT code (12 atoms): 148 s on 8 vCPUs (Intel Xeon)."]}